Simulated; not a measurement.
{"formula": "SrRh6Ga12", "space_group": "R-3m", "property": "optical response and colour of a metal", "method": {"name": "r²SCAN", "program": "dft", "known_error": "In our tests on 21 metals, its reflectance near 633 nm missed the measured one by 4 percentage points in the median, but by 19 to 28 in copper, TiN and AuAl₂, and in an earlier test by 38 in VN."}, "notes": ["The spectrum is that of independent particles, without local fields or spin–orbit coupling. The free electrons' damping isn't calculated, but taken as 0.1 eV. The transitions between bands are smeared by 0.1 eV, and their lifetimes, which would smooth peaks and dips, are left out.", "A reflectance is a flat surface's at normal incidence, and the colour is that of its mirror reflection in daylight. They and ε are means over polarisations. The film is free-standing and has that mean ε, and the sunlight is AM1.5G. The sphere is far smaller than the wavelength, and a value for a range is a mean over photon energy.", "The lowest plasmon is taken as the first energy at which ε₁ rises through zero with an ε₂ under 2, or under 5 if that zero is sharp. The strongest peak of energy loss can lie far higher. Over 8 eV ε₁ often grazes zero, so the plasmon can be many eV wide, and another zero could have counted. Its energy hasn't been tested against measurement."], "structure": {"cell": {"a": 11.336, "c": 8.614}, "sites": [["Sr", "3a", 0, 0, 0], ["Rh", "18h", 0.1382, 0.8618, 0.5884], ["Ga", "18g", 0.3838, 0, 0.5], ["Ga", "18h", 0.0936, 0.9064, 0.3185]], "relaxed_in": "r²SCAN", "starting_structure": "a calculated one from the Alexandria database"}, "values": {"unscreened_plasma_energy_of_free_electrons_eV": 3.35, "least_unscreened_plasma_energy_over_polarisations_eV": 3.1, "polarisation_of_plasmon_and_onset": "across c", "lowest_plasmon_eV": 15.2, "interband_onset_eV": null, "reflectance_percent": {"450 nm": 51, "550 nm": 48, "633 nm": 54, "650 nm": 54}, "permittivity_at_633_nm": {"ε1": -0.37, "ε2": 20}, "interband_ε2": {"0.5 eV": 70, "0.75 eV": 48, "1 eV": 30, "1.25 eV": 24, "1.5 eV": 21, "2 eV": 19, "3 eV": 13, "5 eV": 10}, "plasmonic_quality_−ε1/ε2_at_633_nm": 0.02, "colour_CIELAB": {"L*": 76, "a*": 4, "b*": 0, "C*": 4}, "sunlight_absorbed_by_an_opaque_piece_percent": 44, "daylight_through_a_10_nm_film_percent": 26, "width_of_hyperbolic_range_eV": 0.0, "absorption_of_a_small_sphere_in_water_um2_per_um3": {"400 to 700 nm": 16, "700 to 1350 nm": 6.0}, "mean_interband_ε2_from_800_to_2500_nm": 36}, "ground_state": {"method": "r²SCAN", "program": "dft", "energy_above_hull_meV_per_atom": 45, "magnetic_order": "none"}, "notes_on_the_results": {"notes": ["The free electrons' plasma energy is 3.35 eV (3.5 across c and 3.1 along c). The plasmon is given for light polarised across c, where the crystal conducts best. That polarisation's ε₁ first rises through zero at 1.36 eV, but with an ε₂ of 19 that is too damped to count as a plasmon. The lowest zero that is sharp, or has little loss, is the plasmon at 15.20 eV.", "For light polarised across c, the ε₂ of the transitions between bands is already over 1 at 0.3 eV, the lowest energy that is looked at, so no onset is given. A clear window, in which it stays under 1 just above the plasmon, is looked for only where the plasmon lies under 5 eV.", "At 633 nm, by axis, ε is 0.84 + 21i across c and −2.8 + 17i along c.", "The absorption of a small sphere of it in water has no strong, clear peak between 0.5 and 5 eV, but rises to 50 μm² per μm³ by 5 eV. The sphere's plasmon needs ε₁ near −3.5 and a small ε₂.", "From 2.45 eV to 4.11 eV, ε₁ is negative for one polarisation and positive for another, and that is the widest of several such stretches. But to count as hyperbolic it has to be larger in size than ε₂ in both, and no such range is 0.05 eV wide. Within that stretch it comes nearest at 2.72 eV, where ε is −2.7 + 15i across c and 2.6 + 15i along c."]}, "run_times": {"this_property": ["r²SCAN single point with independent-particle optics (19 atoms, 6×6×6 k-mesh, 265 bands, k·p interpolation between the k-points): 6.9 min on 4 vCPUs (Intel Xeon)."]}}